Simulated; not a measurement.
{"formula": "SrCa2Pd2", "space_group": "P4/mbm", "property": "electric field gradients and quadrupole couplings", "method": {"name": "r²SCAN", "program": "our DFT code", "known_error": "In our tests on 74 crystals, 83 quadrupole couplings of various elements lay typically 10% from the measured ones, and within 25% four times in five, though small ones can be far off."}, "notes": ["The gradients are for atoms at rest. Vzz is the tensor's principal value of largest size. A coupling is the size of eQVzz/h, for the isotope's tabulated quadrupole moment Q (Stone, IAEA, INDC(NDS)-0833, 2021).", "The gradient at Pd is what is left of large parts that cancel. In our repeats of gradients over 0.3 × 10²¹ V/m² that passed our other checks, our DFT code's and VASP's sizes differed by over a quarter at 3 of 36 sites of Pd and 12 of 55 of Pt."], "caution": "Some of these results are doubtful; see the notes after them.", "values": {"sites": {"Sr": {"Vzz_1e21_V_per_m2": 5.83, "asymmetry": 0.0, "isotope": "87Sr", "quadrupole_coupling_size_MHz": 43.0, "highest_NQR_line_MHz": 7.16}, "Ca": {"Vzz_1e21_V_per_m2": 2.73, "asymmetry": 0.02, "Vzz_axis": "at right angles to c", "isotope": "43Ca", "quadrupole_coupling_size_MHz": 2.69, "highest_NQR_line_MHz": 0.577}, "Pd": {"Vzz_1e21_V_per_m2": -7.28, "asymmetry": 0.79, "isotope": "105Pd", "quadrupole_coupling_size_MHz": 116, "highest_NQR_line_MHz": 31.8}}}, "structure": {"cell": {"a": 7.981, "c": 4.199}, "sites": [["Sr", "2a", 0, 0, 0], ["Ca", "4h", 0.1559, 0.6559, 0.5], ["Pd", "4g", 0.3749, 0.8749, 0]], "relaxed_in": "r²SCAN", "starting_structure": "a calculated one from the Open Quantum Materials Database"}, "ground_state": {"method": "r²SCAN", "program": "our DFT code", "energy_above_hull_meV_per_atom": 63, "magnetic_order": "none"}, "notes_on_the_results": {"notes": ["Among the atoms of Ca, Vzz lies along 2 different directions.", "At Sr and Pd, a coarser mesh of k-points may change the gradient by up to a quarter, or by 0.04 × 10²¹ V/m² where it is small."]}, "run_times": {"this_property": ["Our DFT code, r²SCAN single point with electric field gradients, 2 runs (10 atoms): 11 s (704 k-points) and 16 s (1,536 k-points) on 16 vCPUs (AMD EPYC)."]}}